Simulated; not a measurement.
{"formula": "Sc3Mn2RuGe3", "space_group": "Amm2", "property": "Mössbauer parameters", "of": {"nucleus": "99Ru"}, "method": {"name": "r²SCAN", "program": "dft", "known_error": "In our tests its isomer shifts missed 11 measured ones by 0.06 mm/s on average, of a range of 1.9."}, "notes": ["The parameters are for atoms at rest. Velocities are for the γ ray of 89.4 keV. The coupling is eQVzz, for the excited level's tabulated quadrupole moment Q of +231 mb (Stone, IAEA, INDC(NDS)-0833, 2021).", "The hyperfine field rests on the calculated magnetic order, leaves out its orbital and dipolar parts, which can be as large, and isn't given as a value. In our tests on two oxides, with parallel spins, it was 0.9 and 2.9 times the measured one.", "The isomer shift is against Ru metal, from the density at the nucleus by a straight line that is fitted to the measured shifts of 11 sites. Four of those are complex ions, which we calculated in salts of our own choice. We haven't compared this nucleus's calculated couplings with measured ones.", "The gradients are those of the magnetic state, whose order, uneven filling of the orbitals or slight distortion can give a site a gradient or an asymmetry that the structure's symmetry forbids.", "The remaining notes are on the crystal's structure and ground state.", "r²SCAN can give a metal moments that are too large, or that the real one lacks, and can choose the wrong order."], "structure": {"cell": {"a": 3.968, "b": 11.635, "c": 6.633}, "sites": [["Sc", "2a", 0, 0, 0], ["Sc", "4d", 0, 0.2039, 0.355], ["Mn", "4e", 0.5, 0.1199, 0.6823], ["Ru", "2b", 0.5, 0, 0.3286], ["Ge", "2a", 0, 0, 0.5652], ["Ge", "4e", 0.5, 0.1659, 0.065]], "relaxed_in": "r²SCAN", "starting_structure": "a calculated one from the Open Quantum Materials Database"}, "values": {"sites": {"Ru": {"isomer_shift_mm_per_s": -0.38, "quadrupole_coupling_mm_per_s": 0.22, "Vzz_1e21_V_per_m2": 2.9, "asymmetry": 0.11, "Vzz_axis": "along a", "contact_hyperfine_field_T": null}}}, "ground_state": {"method": "r²SCAN", "program": "dft", "energy_above_hull_meV_per_atom": 0, "magnetic_order": "antiferromagnetic"}, "notes_on_the_results": {"notes": ["At Ru the calculation gives a contact hyperfine field of zero.", "By Löwdin's projections, Ru's d orbitals hold 7.52 electrons, and dxy + dx²−y² − (dxz + dyz)/2 − dz² is −0.08, with z along the axis of Vzz. These counts move charge from anions to cations, so they compare only between sites with like neighbours, and to about 0.03 electron. A positive imbalance makes Vzz more positive, but uneven p orbitals, which aren't counted, often outweigh it."]}, "run_times": {"this_property": ["r²SCAN single point with electric field gradients, 2 runs (18 atoms, spin-polarised): 40 s (270 k-points) and 98 s (616 k-points) on 16 vCPUs (AMD EPYC).", "r²SCAN single point (18 atoms, 270 k-points, spin-polarised): 62 s on 16 vCPUs (AMD EPYC).", "Together these used 53 vCPU-minutes."]}}